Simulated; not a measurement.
{"formula": "CuSO4·5H2O", "space_group": "P-1", "property": "relaxed structure and ground state", "method": {"name": "revPBE", "program": "dft", "in_general": "The crystal is relaxed with density functional theory in a plane-wave PAW code, using revPBE, a GGA functional, with spin. DFT starts from a learned potential's guess (PET-MAD or PET-OMat) where that lies near the starting structure, and from the starting structure too where the guess goes far. A few collinear magnetic orders are tried wherever a moment survives, and the relaxation keeps the starting symmetry unless such an order lowers it. All this is at 0 K, for perfectly ordered crystals, without zero-point energy, spin–orbit coupling, a Hubbard U or long-range dispersion forces."}, "caution": "Some of these results are doubtful; see the notes after them.", "structure": {"cell": {"a": 6.117, "b": 6.495, "c": 12.657, "alpha": 89.45, "beta": 84.13, "gamma": 73.84}, "sites": [["Cu", "1a", 0, 0, 0], ["Cu", "1g", 0, 0.5, 0.5], ["H", "2i", 0.0033, 0.3325, 0.6802], ["H", "2i", 0.128, 0.2417, 0.121], ["H", "2i", 0.1442, 0.7232, 0.8453], ["H", "2i", 0.2743, 0.7478, 0.4895], ["H", "2i", 0.2489, 0.6738, 0.6113], ["H", "2i", 0.3838, 0.7613, 0.3192], ["H", "2i", 0.2684, 0.2572, 0.6256], ["H", "2i", 0.3869, -0.0149, 0.3662], ["H", "2i", 0.2877, 0.2019, 0.9342], ["H", "2i", 0.3908, 0.9619, 0.8833], ["S", "2i", 0.4088, 0.3586, 0.2482], ["O", "2i", 0.021, 0.7538, 0.9073], ["O", "2i", 0.1753, 0.6961, 0.5445], ["O", "2i", 0.1033, 0.2906, 0.613], ["O", "2i", 0.275, 0.5864, 0.2343], ["O", "2i", 0.2441, 0.0811, 0.9073], ["O", "2i", 0.3147, 0.2693, 0.3455], ["O", "2i", 0.3947, 0.2276, 0.1502], ["O", "2i", 0.4375, 0.8282, 0.3774], ["O", "2i", 0.3422, 0.6566, 0.7455]], "relaxed_in": "revPBE", "starting_structure": "a calculated one from the Materials Project", "before_relaxation": {"space_group": "P-1", "cell": {"a": 5.971, "b": 6.057, "c": 10.837, "alpha": 77.61, "beta": 82.36, "gamma": 72.98}, "sites": [["Cu", "1a", 0, 0, 0], ["Cu", "1g", 0, 0.5, 0.5], ["H", "2i", 0.0646, 0.2029, 0.7028], ["H", "2i", 0.1204, 0.3038, 0.0991], ["H", "2i", 0.1644, 0.6391, 0.8808], ["H", "2i", 0.2358, 0.7827, 0.5094], ["H", "2i", 0.2543, 0.6005, 0.6419], ["H", "2i", 0.3062, 0.9056, 0.3048], ["H", "2i", 0.3226, 0.1673, 0.6273], ["H", "2i", 0.3368, 0.1042, 0.3695], ["H", "2i", 0.3431, 0.1832, 0.8766], ["H", "2i", 0.4307, 0.8949, 0.8927], ["S", "2i", 0.3771, 0.5081, 0.215], ["O", "2i", 0.0192, 0.7419, 0.9169], ["O", "2i", 0.1484, 0.6884, 0.5745], ["O", "2i", 0.1497, 0.2063, 0.6179], ["O", "2i", 0.2046, 0.7436, 0.1898], ["O", "2i", 0.2965, 0.0344, 0.9039], ["O", "2i", 0.3361, 0.3913, 0.3482], ["O", "2i", 0.3619, 0.3593, 0.1246], ["O", "2i", 0.3739, 0.93, 0.3772], ["O", "2i", 0.3785, 0.4588, 0.8023]]}}, "values": {"volume_Å3_per_atom": 11.44, "density_g_per_cm3": 1.73, "formation_energy_eV_per_atom": -0.923, "band_gap_eV": 0.7, "least_direct_gap_eV": 0.7, "magnetic_order": "ferromagnetic", "net_spin_moment_μB_per_formula_unit": 1.0, "largest_atomic_spin_moment_μB": 0.69}, "notes_on_the_results": {"notes": ["Relaxed CuSO₄·5H₂O: space group P-1, 42 atoms in the primitive cell, 11.44 Å³ per atom, 1.73 g/cm³", "Neighbours: Cu1 has 4 O (2 at 1.96 and 2 at 1.99 Å) [CuO₄ square]. Cu2 has 6 O (2 at 1.99, 2 at 2.00 and 2 at 2.73 Å) [CuO₄ square, angles 87 to 93°]. H1, H4, H5, H6 and H8 have 1 O at 0.99 Å, and face 1 O at 1.80 to 1.87 Å (O–H···O 155 to 176°). H2, H3, H7 and H10 have 1 O at 1.00 to 1.03 Å, and face 1 O at 1.55 to 1.73 Å (O–H···O 168 to 177°). H9 has 1 O at 0.97 Å, and faces 1 O at 2.89 Å (O–H···O 123°, beyond van der Waals contact). S has 4 O at 1.49 to 1.53 Å. O1, O2, O3 and O5 have 2 H at 0.97 to 1.03 Å (108 to 111° apart) and 1 Cu at 1.96 to 2.00 Å. O4, O7 and O9 have 1 S at 1.50 to 1.53 Å. O6 has 1 S at 1.49 Å and 1 Cu at 2.73 Å (S–O–Cu 126°). O8 has 2 H at 0.99 Å (106° apart).", "The strongest bonds, judged by their lengths, form separate CuO₄H₈, SO₄ and H₂O groups, and the shortest contact between those is H–O at 1.55 Å. Between atoms other than H it is O–O at 2.58 Å.", "DFT ends in this structure both from the starting structure and from a learned potential's guess.", "Formation energy: −0.923 eV per atom, from fcc Cu (space group Fm-3m), H₂ molecules, orthorhombic S₈ (space group Fddd) and O₂ molecules.", "Magnetism: undecided, since the lowest states are too close to rank with confidence. One has opposed spins and no net moment, and the results here are for another, which is ferromagnetic, with a net moment of 1.00 μB per formula unit (μ₀M = 0.049 T). The moments within atomic spheres, whose radii are about 0.4 of each atom's shortest bond and so grow with it, are Cu1 0.65, Cu2 0.69, O1 0.04, O2 0.03, O3 0.03, O5 0.03 μB.", "No state is clearly lower than this one, of those found from 18 collinear starts. On the structure relaxed from parallel spins, rougher runs with fewer k-points give the states these energies in meV per Cu, by the share of pairs that are opposed: all of Cu1–Cu1 at 6.12 Å, all at 6.49 Å and none of Cu1–Cu2 at 7.09 Å, −0.2; all of Cu1–Cu1 at 6.12 Å, all at 6.49 Å and half of Cu1–Cu2 at 7.09 Å, −0.2; all of Cu1–Cu1 at 6.12 Å, none at 6.49 Å and all of Cu1–Cu2 at 7.09 Å, −0.2; parallel, 0. With the full k-points, and relaxed only where that promised a gain, the best other state lies 0.2 meV per Cu lower. That is within these runs' error, and here parallel spins are shown. The list leaves out further states, from −0.2 up.", "Band gap (revPBE): 0.70 eV, direct, at the zone-boundary point k = (0.5, 0.5, 0). Both edges belong to the minority spin. Here k is in the reciprocal axes of the conventional cell."], "on_the_method": {"caveats": ["Its layers, chains or molecules are all but unbound in this functional, so its volume probably depends on where the relaxation stopped."]}}, "run_times": {"this_calculation": ["The learned potential PET-MAD, first guess at the structure, which DFT may not use (42 atoms): 33 s on 4 vCPUs (AMD EPYC).", "revPBE single point, 26 runs (spin-polarised): from 6 s (42 atoms, 32 k-points) to 41 s (84 atoms, 32 k-points, light settings) on 16 vCPUs, summing to 6.4 min.", "revPBE single point (42 atoms, 24 k-points, light settings): 13 s on 4 vCPUs (AMD EPYC).", "revPBE relaxation, 8 runs (spin-polarised): from 9 s (42 atoms, 24 k-points, 2 steps) to 68 s (42 atoms, 60 k-points, 18 steps) on 16 vCPUs (AMD EPYC), summing to 4.0 min.", "revPBE single point with band energies, 2 runs (42 atoms, 96 k-points, spin-polarised): 57 s (bands at 186 k-points) and 59 s (bands at 47 k-points) on 16 vCPUs.", "Together these used 3.3 vCPU-hours."]}}